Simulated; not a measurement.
{"formula": "KNaTeBr6", "space_group": "P312", "property": "electric field gradients and quadrupole couplings", "method": {"name": "r²SCAN+rVV10", "program": "dft", "known_error": "In our tests on 74 crystals, 83 quadrupole couplings of various elements lay typically 10% from the measured ones, and within 25% four times in five, though small ones can be far off."}, "notes": ["The gradients are for atoms at rest. Vzz is the tensor's principal value of largest size. A coupling is the size of eQVzz/h, for the isotope's tabulated quadrupole moment Q (Stone, IAEA, INDC(NDS)-0833, 2021).", "Spin–orbit coupling is left out, which can move the gradients at and beside Te. In our tests it moved some heavy elements' by next to nothing, and Bi's in Bi₂Se₃ by over half.", "The remaining notes are on the crystal's structure and ground state.", "The gap of a halide in r²SCAN+rVV10 is typically 25 to 35% too narrow, by our tests.", "With spin–orbit coupling a gap in r²SCAN+rVV10 is usually too narrow, so it needn't be nearer the real one than the gap without."], "values": {"sites": {"K": {"Vzz_1e21_V_per_m2": -0.2, "asymmetry": 0.0, "isotope": "39K", "quadrupole_coupling_size_MHz": 0.294, "highest_NQR_line_MHz": 0.147}, "Na": {"Vzz_1e21_V_per_m2": 0.181, "asymmetry": 0.0, "isotope": "23Na", "quadrupole_coupling_size_MHz": 0.455, "highest_NQR_line_MHz": 0.228}, "Te": {"Vzz_1e21_V_per_m2": 0.35, "asymmetry": 0.0}, "Br": {"Vzz_1e21_V_per_m2": 39.1, "asymmetry": 0.14, "Vzz_axis": "towards a neighbouring Te", "isotope": "79Br", "quadrupole_coupling_size_MHz": 292, "highest_NQR_line_MHz": 146}}}, "structure": {"cell": {"a": 7.296, "c": 6.808}, "sites": [["K", "1a", 0, 0, 0], ["Na", "1d", "1/3", "2/3", 0.5], ["Te", "1f", "2/3", "1/3", 0.5], ["Br", "6l", 0.3763, 0.0194, 0.7336]], "relaxed_in": "r²SCAN+rVV10", "starting_structure": "a calculated one from the Alexandria database"}, "ground_state": {"method": "r²SCAN+rVV10", "program": "dft", "energy_above_hull_meV_per_atom": 42, "magnetic_order": "none"}, "notes_on_the_results": {"notes": ["Among the atoms of Br, Vzz lies along 6 different directions.", "By Löwdin's projections, Br's p orbital along the axis of Vzz holds 1.57 electrons, and the two across it 1.94 each on average. These counts move charge from anions to cations, so they compare only between sites with like neighbours, and to about 0.03 electron. In our tests such counts followed large changes of a gradient, but not always those of about 10%."]}, "run_times": {"this_property": ["r²SCAN+rVV10 single point with electric field gradients (9 atoms, 150 k-points): 26 s on 4 vCPUs (Intel Xeon).", "r²SCAN+rVV10 single point (9 atoms, 150 k-points): 28 s on 4 vCPUs (Intel Xeon).", "Together these used 3.6 vCPU-minutes."]}}